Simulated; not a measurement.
{"formula": "Ca3Au4Sn", "space_group": "R-3m", "property": "orbital make-up of the electronic states", "method": {"name": "r²SCAN, with Löwdin's projections of the states", "program": "our DFT code", "known_error": "In our tests on 61 crystals, our DFT code and VASP agreed within 0.05 eV on a centre and 1 point on a share nine times in ten, but another choice of orbitals often changes a share by 10 to 60% of itself, and typically moves a centre by 0.1 eV, or by 0.3 for an early metal's d and 0.7 for a metal's p."}, "notes": ["Our DFT code projects the states on free atoms' orbitals, made orthogonal by Löwdin's method, and our own script averages over energy, so counts and shares are approximate.", "A shell's centre is the mean energy of the middle 80% of its filled states, over all its element's atoms, and its marks are the means around their 10% and 90% points. Its count includes its share of the bonds, so a formally empty shell has one too.", "Energies are from the Fermi level, and states are counted down to −12 eV, or −17 for Sn 5s and Sn 5p. A shell may have gaps between its marks, so its centre is a mean and needn't be a level. Weight in a distant band can pull a mark far out, and the centre too.", "Densities of states are of both spins, and are converged to about 5%, except beside narrow peaks and in dips. Those at the Fermi level are averaged over about 0.1 eV, so beside a steep edge they take in its tail.", "The rest of the states lies in shells that aren't named, such as most elements' outer s, or in no orbital, as between the atoms. Most metals' empty p shells aren't projected on, so their neighbours' counts and shares take in part of that weight.", "The empty d shell of Ca is projected on for the shares, and not for the counts.", "The d shell of Ca is wide enough to take in part of the neighbours' states, so its weight at the Fermi level can be too high.", "These states are calculated without spin–orbit coupling, which would split Au 5d and Sn 5p."], "values": {"filled_shells": {"Au 5d": {"electrons_per_atom": 9.8, "centre_eV": -4.61, "lower_mark_eV": -5.3, "upper_mark_eV": -3.8}, "Sn 5s": {"electrons_per_atom": 1.8, "centre_eV": -7.06, "lower_mark_eV": -8.9, "upper_mark_eV": -2.2}, "Sn 5p": {"electrons_per_atom": 3.4, "centre_eV": -2.76, "lower_mark_eV": -5.8, "upper_mark_eV": -0.4}}, "states_at_the_fermi_level_per_eV_per_atom": 0.43, "mean_states_per_eV_per_atom_in_ranges_from_the_fermi_level": {"−1.5 to 0 eV": 0.34, "−0.3 to 0 eV": 0.36, "0 to 0.3 eV": 0.43, "0 to 1.5 eV": 0.41}, "shares_at_the_fermi_level_percent": {"Ca 3d": 37, "Sn 5p": 22, "Au 5d": 6, "Sn 5s": 1, "the rest": 34}, "states_at_the_fermi_level_per_eV_per_atom_of_its_element": {"Ca 3d": 0.42, "Au 5d": 0.052, "Sn 5s": 0.035, "Sn 5p": 0.76}}, "structure": {"cell": {"a": 5.027, "c": 24.759}, "sites": [["Ca", "3a", 0, 0, 0], ["Ca", "6c", 0, 0, 0.2446], ["Au", "6c", 0, 0, 0.1214], ["Au", "6c", 0, 0, 0.3736], ["Sn", "3b", 0, 0, 0.5]], "relaxed_in": "r²SCAN", "starting_structure": "a calculated one from the Alexandria database"}, "ground_state": {"method": "r²SCAN", "program": "our DFT code", "energy_above_hull_meV_per_atom": 85, "magnetic_order": "none"}, "notes_on_the_results": {"notes": ["Within 1.5 eV of the Fermi level the density of states, per eV and atom and averaged over about 0.1 eV, is highest (0.53) at the upper end of that range. Within 1.5 eV of the Fermi level it is lowest (0.19) at the lower end of that range."]}, "run_times": {"this_property": ["Our DFT code, r²SCAN single point with density of states, 2 runs (8 atoms, 8×8×8 k-mesh, 15×15×15 k-mesh for the density of states): 24 to 26 s each on 16 vCPUs (AMD EPYC).", "Of these, the runs added for the analysis of the shells (methods run: r²SCAN) used 6.4 vCPU-minutes.", "Of these, the runs added for the analysis of the Fermi level (methods run: r²SCAN) used 6.9 vCPU-minutes.", "A calculation may also rest on runs that weren't added for it."]}}